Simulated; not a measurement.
{"formula": "Sr2MgGe2O7", "space_group": "P-42_1m", "property": "point defect", "of": {"defect": "La on Sr's site"}, "method": {"name": "DD-RSH-CAM supercell at one k-point, with the atoms held where r²SCAN left them after a search in PBEsol, and corrected for its size", "program": "VASP 6.6.1, with our DFT code for the band gap and the permittivities, and pydefect 0.10.1 for the correction", "known_error": "Seventeen donors' levels were 0.19 eV from measured ones on average, but the six deeper than 0.1 eV were 0.4 off and the worst 1.7."}, "notes": ["Charges from +1 to −1 were calculated, in a supercell of 48 atoms whose images lie 9.8 Å apart. There, at one mean-value k-point, away from Γ, VASP relaxed twelve defect structures with PBEsol, and then, with r²SCAN, the best at each charge that the defect held. A relaxation stops, often at its first step in the second functional, once it is predicted to gain under 4 meV more in the first or 8 meV in the second, and that gain is counted. One that runs out of steps may have up to 50 meV left. The size correction (after Kumagai and Oba) uses a static permittivity of 7.1 to 9.6 by axis.", "VASP then ran DD-RSH-CAM on four of the defect's structures and on the perfect cell, with the atoms held. Those are the states that were stable in r²SCAN or might become so, with any other spin that lay lowest in PBEsol but that neither of the two could hold, and the hybrid hasn't tested any other charge. The valence-band top is the perfect cell's highest level, moved by r²SCAN's step from its k-point to the true top, and the gap of 7.7 eV is DD-RSH-CAM's by our DFT code. DD-RSH-CAM's share of exact exchange falls from 100% at short range to 34% at long range, which is the inverse of the crystal's electronic permittivity, and is half way between at 0.3 Å.", "Where La has a partly filled d or f shell, its levels are less sure, since its structures and spins come from semilocal functionals, and a hybrid too can misplace such a shell.", "This La has its usual valence at a charge of +1, so at −1 the last electrons may be trapped on the host's atoms beside it. Only the nearest neighbours are listed, so longer bonds may be left out.", "In our tests on nine oxides of Zn, Cd or main-group metals, DD-RSH-CAM's gap was always wider than the measured one, by 0.7 eV on average. So this gap may be too wide, and levels may lie nearer one edge or both than is given.", "The remaining notes are on the crystal's structure and ground state.", "The gap in r²SCAN is typically 20 to 30% too narrow, by our tests."], "caution": "Some of these results are doubtful; see the notes after them.", "structure": {"cell": {"a": 8.175, "c": 5.318}, "sites": [["Sr", "4e", 0.1652, 0.6652, 0.4917], ["Mg", "2a", 0, 0, 0], ["Ge", "4e", 0.3572, 0.8572, 0.0505], ["O", "2c", 0, 0.5, 0.817], ["O", "4e", 0.3615, 0.8615, 0.7261], ["O", "8f", 0.0816, 0.1783, 0.7949]], "relaxed_in": "r²SCAN", "starting_structure": "a calculated one from the Materials Project"}, "values": {"host_band_gap_eV": 7.74, "stable_charges": [1, -1], "transition_levels": [{"charges": "+1/-1", "above_valence_band_eV": 6.76, "below_conduction_band_eV": 0.98}]}, "ground_state": {"method": "r²SCAN", "program": "our DFT code", "energy_above_hull_meV_per_atom": 0, "magnetic_order": "none"}, "notes_on_the_results": {"notes": ["As the Fermi level rises through the gap, the defect's charge goes from +1 to −1. (+1/−1) lies 6.76 eV above the valence-band top and 0.98 eV below the conduction-band bottom. It takes more than one electron at once (negative U), and there the charge 0 lies 0.48 eV higher.", "Counting from the valence-band top, the study from r²SCAN's energies, in HSE06's gap of 5.5 eV, has (+1/0) at 4.62 eV; (0/−1) unsettled at 5.09 eV. That puts (+1/0) 0.87 eV below HSE06's conduction-band bottom. That study's energy at a charge of 0 isn't plain r²SCAN's, whose self-interaction tends to spread a carrier. The trapped electron's energy is taken from its orbital, as calculated in the same structure without that carrier. Not all of that study's levels are settled.", "At a charge of +1, it has 8 O at 2.47 to 2.72 Å, where Sr had 8 O at 2.57 to 2.88 Å. At a charge of −1, it has 7 O at 2.17 to 2.76 Å, where Sr had 8 O at 2.57 to 2.88 Å (of which 1 O is now 3.30 Å away), and lies 0.3 Å off the site, and one O atom has moved 1.0 Å off its site.", "At a charge of −1, DD-RSH-CAM leaves a force of 1.3 eV/Å, net of any in the perfect cell, on an atom, so that state might gain up to some tenths of an eV by relaxing. With self-interaction taken out, the study in r²SCAN traps an electron 0.87 eV from the conduction-band bottom, at a charge of 0. Methods can differ by half an eV or more on such a carrier, even on one structure."]}, "run_times": {"this_property": ["Our DFT code, r²SCAN DFPT permittivity and Born charges with their ground state (24 atoms, 24 k-points, further k-points of its own for the field's response): 29 s on 16 vCPUs (AMD EPYC).", "Our DFT code, RPA@r²SCAN dielectric matrix at one q-point with its ground state (24 atoms, 2 k-points, 1,483 empty bands, 150 eV screening cutoff): 46 s on 16 vCPUs (AMD EPYC).", "Our DFT code, DD-RSH-CAM single point (24 atoms, 16 k-points): 61 s on 16 vCPUs (AMD EPYC).", "Our DFT code, DD-RSH-CAM's screened stand-in single point with band energies (24 atoms, 16 k-points, bands at 2 k-points): 69 s on 16 vCPUs (AMD EPYC).", "Our DFT code, r²SCAN single point (24 atoms, 24 k-points): 16 s on 4 vCPUs (AMD EPYC).", "Our DFT code, HSE06 single point with band energies (24 atoms, 16 k-points, bands at 2 k-points): 69 s on 16 vCPUs (AMD EPYC).", "Our DFT code, r²SCAN single point with band energies (24 atoms, 54 k-points, bands at 4 k-points): 33 s on 4 vCPUs (AMD EPYC).", "Our DFT code, r²SCAN DFPT Γ-point phonons, permittivity and Born charges with their ground state (24 atoms, 24 k-points, further k-points of its own for the field's response): 78 s on 16 vCPUs (AMD EPYC).", "pydefect, finite-size charge corrections, 21 runs: 2 to 3 s each on 4 vCPUs (AMD EPYC), summing to 55 s.", "Its runs, timed or not, include those on the perfect crystal, and the semilocal search for the defect's structures."]}}